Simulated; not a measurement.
{"formula": "LaBeH5", "space_group": "Imm2", "property": "plasma frequency and Fermi velocity", "method": {"name": "r²SCAN", "program": "The DFT code and BoltzTraP2 26.3.1", "known_error": "In our tests on 28 metals, its plasma frequencies missed the measured ones by 13% in the median and were mostly too high, most of all in the magnets Fe and FeSn, at 1.7 and 2.6 times the measured."}, "notes": ["BoltzTraP2 interpolated the bands from 531 irreducible k-points. The sums over the Fermi surface are at 300 K, without spin–orbit coupling. The plasma frequency is Drude's, unscreened. All electrons are taken to have one mean free path λ, which isn't calculated. Correlations that make electrons heavier are left out."], "caution": "Some of these results are doubtful; see the notes after them.", "values": {"plasma_frequency_eV": 1.15, "rms_fermi_velocity_1e5_m_per_s": 3.2, "resistivity_times_mean_free_path_1e-16_ohm_m2": 144, "lowest_plasma_frequency_eV": 1.04, "highest_plasma_frequency_eV": 1.29, "resistivity_times_mean_free_path_along_best_axis_1e-16_ohm_m2": 97.9, "resistivity_times_mean_free_path_along_worst_axis_1e-16_ohm_m2": 243}, "structure": {"cell": {"a": 4.752, "b": 6.491, "c": 3.899}, "sites": [["La", "2a", 0, 0, 0], ["Be", "2b", 0, 0.5, 0.0511], ["H", "2b", 0, 0.5, 0.4287], ["H", "8e", 0.2345, 0.3411, 0.9909]], "relaxed_in": "r²SCAN", "starting_structure": "a calculated one from the Alexandria database"}, "ground_state": {"method": "r²SCAN", "program": "dft", "energy_above_hull_meV_per_atom": 10, "magnetic_order": "none"}, "notes_on_the_results": {"notes": ["The plasma frequency is 1.29 eV along c, 1.10 along a and 1.04 along b, with a root mean square of 1.15. On their own k-mesh, these sums have 0.042 states per eV and atom at the Fermi level.", "The resistivity times λ is 97.9 × 10⁻¹⁶ Ω m² along c, 153 along a and 243 along b, with a harmonic mean of 144.", "In this method it has few carriers, whose number rests on a slight overlap of the bands, so these figures are only rough."]}, "run_times": {"this_property": ["r²SCAN single point with band energies, 2 runs (7 atoms, 720 k-points): 5 s (bands at 195 k-points) and 7 s (bands at 320 k-points) on 4 vCPUs (AMD EPYC).", "r²SCAN single point with band energies (7 atoms, 720 k-points, bands at 531 k-points): 4 s on 16 vCPUs (AMD EPYC).", "BoltzTraP2, band interpolation and Boltzmann transport, 2 runs (7 atoms): 4 s (3 bands, 195 irreducible k-points) and 5 s (2 bands, 531 irreducible k-points) on 4 vCPUs (AMD EPYC).", "Together these used 2.5 vCPU-minutes."]}}